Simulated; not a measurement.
{"formula": "Rb2TiSb2Se6", "space_group": "C2/m", "property": "relaxed structure and formation energy", "method": {"name": "r²SCAN+rVV10", "program": "dft"}, "notes": ["A learned potential took the relaxation's first steps, and DFT finished it. No distortion of lower symmetry was looked for, except any that an order of spins or orbitals brings, so the crystal may be unstable against one.", "The values with spin–orbit coupling rest on a further run, with no atom moved. All the others leave it out.", "The hull is built from a list of measured and predicted phases of these elements, in the same method. Most of those were relaxed by a learned potential and then loosely by DFT, which in a few left the potential's cell as it was.", "In our tests the cohesive energies of 22 transition metals missed by 0.4 eV per atom on average, and a compound carries its elements' errors in proportion.", "A label such as Se1 counts that element's sites, in the structure's order.", "Our list of phases has no other structure of this formula, so none was compared.", "Without spin–orbit coupling, a narrow gap in r²SCAN+rVV10 of a compound of Sb, Te, Hg or Tl can be too wide as well as too narrow."], "caution": "Some of these results are doubtful; see the notes after them.", "structure": {"cell": {"a": 6.961, "b": 11.971, "c": 8.366, "beta": 107.38}, "sites": [["Rb", "4g", 0, 0.1741, 0], ["Ti", "2c", 0, 0, 0.5], ["Sb", "4h", 0, 0.3314, 0.5], ["Se", "4i", 0.2389, 0, 0.3143], ["Se", "8j", 0.2225, 0.1522, 0.6886]], "relaxed_in": "r²SCAN+rVV10", "before_relaxation": {"source": "a calculated one from the Alexandria database", "space_group": "C2/m", "cell": {"a": 7.063, "b": 12.1, "c": 8.513, "beta": 107.24}, "sites": [["Rb", "4g", 0, 0.1733, 0], ["Ti", "2c", 0, 0, 0.5], ["Sb", "4h", 0, 0.3311, 0.5], ["Se", "4i", 0.2375, 0, 0.3174], ["Se", "8j", 0.2206, 0.1525, 0.6854]]}}, "values": {"formation_energy_eV_per_atom": -0.931, "energy_above_hull_meV_per_atom": 20, "cohesive_energy_eV_per_atom": 3.51, "band_gap_eV": 0.63, "gap_is_direct": false, "least_direct_gap_eV": 0.67, "density_g_per_cm3": 4.67, "volume_Å3_per_atom": 30.24, "magnetic_order": "none", "formation_energy_with_spin_orbit_eV_per_atom": -0.925, "band_gap_with_spin_orbit_eV": 0.62, "least_direct_gap_with_spin_orbit_eV": 0.65, "dimensions_of_bonding": 3, "is_polar": false, "nearest_neighbours_Å": {"Ti–Se": 2.59, "Sb–Se": 2.83, "Rb–Se": 3.38}, "neighbours": {"Rb": "6 Se (2 at 3.38, 2 at 3.42 and 2 at 3.44 Å)", "Ti": "6 Se (2 at 2.59 and 4 at 2.60 Å) [TiSe₆ octahedron]", "Sb": "6 Se (2 at 2.83, 2 at 2.84 and 2 at 2.85 Å) [SbSe₆ octahedron, angles 80 to 95°]", "Se1": "1 Ti at 2.59 Å, 2 Sb at 2.85 Å and 2 Rb at 3.38 Å", "Se2": "1 Ti at 2.60 Å, 2 Sb at 2.83 and 2.84 Å and 2 Rb at 3.42 and 3.44 Å"}, "shortest_distances_of_other_pairs_Å": {"Rb–Rb": 3.93, "Ti–Sb": 3.97, "Sb–Sb": 3.99}, "lowest_mixture_of_other_formulas": [{"formula": "RbSbSe2", "space_group": "P-1", "share_of_atoms": 0.727, "formation_energy_eV_per_atom": -0.819, "structure_is_from": "the Materials Project"}, {"formula": "TiSe2", "space_group": "P-3m1", "share_of_atoms": 0.273, "formation_energy_eV_per_atom": -1.304, "structure_is_from": "the Materials Project"}], "energy_above_that_mixture_meV_per_atom": 20}, "notes_on_the_results": {"notes": ["With a gap as narrow as this crystal's, r²SCAN+rVV10 can put the wrong valley lowest, as it does in Ge.", "Through its 6 Se, Ti shares edges with 6 Sb. Through its 6 Se, Sb shares edges with 3 Ti and 3 Sb. That count leaves out Rb.", "The formation energy is relative to bcc Rb, ω-Ti (lower in r²SCAN+rVV10 than its usual form), rhombohedral Sb and trigonal Se.", "No moments survive from a start with parallel spins.", "The band gap is indirect, from the zone-boundary point k = (0.5, 0.5, 0) to the zone-boundary point k = (0, 1, 0.5). The least direct gap lies at the zone-boundary point k = (0.5, 0.5, 0). Here k is in the reciprocal axes of the conventional cell."], "on_the_method": {"known_error": "On compounds with a large volume per atom in our tests, it missed measured formation enthalpies by 0.06 eV per atom and volumes by 1.7% on average. Its competing phases and elements may have used any of our builds. Put on one zero, their energies agreed within 0.13 meV per atom in nine of ten, but about one magnetic run in fifty ended in another state."}}, "run_times": {"relaxation_and_ground_state": ["The learned potential PET-MAD, first guess at the structure, which DFT may not use (11 atoms): 12 s on 4 vCPUs (AMD EPYC).", "r²SCAN+rVV10 single point, 2 runs (11 atoms): 6 s (45 k-points) and 7 s (24 k-points, spin-polarised) on 4 vCPUs (AMD EPYC).", "r²SCAN+rVV10 single point, 2 runs (11 atoms): 5 s (128 k-points) and 8 s (135 k-points) on 16 vCPUs.", "r²SCAN+rVV10 relaxation (11 atoms, 63 k-points, 6 steps): 20 s on 16 vCPUs (Intel Xeon).", "r²SCAN+rVV10 single point with band energies, 2 runs (11 atoms, 63 k-points): 5 s (bands at 57 k-points) and 9 s (bands at 137 k-points) on 16 vCPUs (AMD EPYC).", "r²SCAN+rVV10+SOC single point with band energies (11 atoms, 45 k-points, bands at 10 k-points): 9 s on 16 vCPUs (AMD EPYC).", "Together these used 17 vCPU-minutes."]}}